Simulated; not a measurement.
{"formula": "Zr2Co2Zn", "space_group": "Immm", "property": "Bader charges", "method": {"name": "r²SCAN, with Bader's analysis of the density", "program": "our DFT code", "known_error": "In our tests on over 100 crystals, our DFT code's and VASP's mean charges of an element differed by 0.01 e in the median, and by about 0.3 e at most, in perchlorates, where our DFT code's match a calculation with all the electrons."}, "notes": ["A Bader charge is not an oxidation state: in a salt it's usually smaller, and in an alloy it also counts how the atoms share the space.", "Our own script averages the atoms' charges, and gives any maximum of the density on a bond between two like atoms of a non-metal or metalloid to those atoms.", "Electrons between the atoms, as in an electride, count as an atom's unless the density has a maximum there.", "The remaining notes are on the crystal's structure and ground state.", "r²SCAN puts the magnetic metals Cr, Fe and Co too low in energy beside many of their compounds, so one that has been made can seem unstable, most of all where that element is among its competing phases.", "r²SCAN can give a metal moments that are too large, or that the real one lacks, and can choose the wrong order."], "structure": {"cell": {"a": 4.124, "b": 5.141, "c": 7.472}, "sites": [["Zr", "4i", 0, 0, 0.2911], ["Co", "4g", 0, 0.282, 0], ["Zn", "2b", 0, 0.5, 0.5]], "relaxed_in": "r²SCAN", "starting_structure": "a calculated one from the Open Quantum Materials Database"}, "values": {"mean_charges_e": {"Zr": 1.38, "Co": -1.18, "Zn": -0.42}, "mean_basin_volumes_Å3": {"Zr": 14.8, "Co": 17.0, "Zn": 15.6}}, "ground_state": {"method": "r²SCAN", "program": "our DFT code", "energy_above_hull_meV_per_atom": 40, "magnetic_order": "antiferromagnetic"}, "run_times": {"this_property": ["Our DFT code, r²SCAN single point with Bader charges (10 atoms, 576 k-points, spin-polarised): 35 s on 16 vCPUs (AMD EPYC)."]}}